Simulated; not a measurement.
{"title": "On fluorinated monoclinic HfO₂(-111), with 18.3 F per nm², one Hf atom takes 2 CH₃CN", "sort": "ligand addition", "process": "A model of a step in thermal atomic layer etching. Materials and reagents are varied systematically, so this pair needn't be a known or workable etch.", "surface": "fluorinated monoclinic HfO₂(-111), with 18.3 F per nm². The reacting atom is one of the top Hf atoms, chosen for its bonds to F. As prepared it has 5 F and 3 O as neighbours, of which 1 F is terminal. But the starting surface here is a rebuilt form that a search found, 1.19 eV below the prepared one in r²SCAN+rVV10, in which the Hf atom has already come out onto the surface, 6.3 Å from its site, and has 6 F as neighbours. An O and an F have also traded sites 8 Å from that atom, which gives 0.2 eV of that gain.", "notation": "Each energy is that of its equation's right side less the left, so it's negative where energy is released. What isn't in square brackets is a gas.", "series": [{"series": "On fluorides and fluorinated surfaces, a metal atom takes 2 CH₃CN", "what_changes": "the surface", "here": "fluorinated monoclinic HfO₂(-111), with 18.3 F per nm²"}, {"series": "On fluorinated monoclinic HfO₂(-111), with 18.3 F per nm², one Hf atom takes 2 of a neutral base", "what_changes": "the ligand", "here": "CH₃CN"}, {"series": "On fluorinated monoclinic HfO₂(-111), with 18.3 F per nm², one Hf atom takes one CH₃CN after another", "what_changes": "their number", "here": 2}], "method": {"slab": "The slab was cut from the bulk crystal, with 3 trilayers, of which the lowest is held. Some of the top layer's O were each exchanged for two F, at places that were sought with the learned potential PET-MAD and ranked in r²SCAN+rVV10. That layer is an oxyfluoride, with about a quarter of the F below the surface. Its back has the same ending, which is held too. For this record DFT relaxed all but the 48 held atoms of the slab's 132 (Hf₃₆O₄₈F₄₈), in a periodic cell of 11.87 by 12.09 Å at 114° (1.31 nm²) that is 30 Å high.", "dft": "Plane-wave PAW DFT in our DFT code, with a cutoff of 570 eV (around which the plane waves fade out), the Γ point alone, Gaussian smearing of 0.02 eV and a dipole correction. Each gas is one molecule in a box, at the same cutoff. Structures were converged on r²SCAN+rVV10's own forces, to 0.03 eV/Å unless a doubt says otherwise, by our optimiser, in which a learned potential only chooses the next point. Each energy is then a single point with a search for lower electronic states, magnetic ones included. The values in HSE06-D3(BJ), rev-vdW-DF2, RPBE and ωB97M-V are such single points on r²SCAN+rVV10's structures, and not those methods' own minima or saddles. RPBE has no dispersion term, so can put a state that dispersion binds, as it does a large adsorbed molecule, far too high.", "search": "Each changed surface was searched with the potential PET-MAD-S 1.6, learned from r²SCAN without spin, with D3(BJ) added, in 480 to 816 relaxations from random starts, short hot dynamics, ligands placed anew and hops of anions. Only forms in which every ligand is whole and bonded to the reacting atom, and no other metal atom has moved by over 1.6 Å, were counted. Those counts include a deeper search, from new starts and with more moves of anions, for the starting surface, the surface with 1 CH₃CN on its Hf atom, the surface with 2 CH₃CN on its Hf atom and the surface without its Hf atom and 4 F. The prepared surface stays the start unless DFT puts another form over 0.1 eV lower. A further search began from a form of the state before that DFT had relaxed. More starts were then made from these states' forms and their relatives' (with other ligands, or more or fewer, on this slab or a like one), and most were first relaxed and ranked with a second learned potential. Such a start led DFT to the given form of [the starting surface], [the surface with 1 CH₃CN on its Hf atom], [the surface with 2 CH₃CN on its Hf atom] and [the surface without its Hf atom and 4 F]. This record's counts and times leave out that ranking, and the starts that weren't kept. Molecules' shapes and spins were searched with the learned potential OrbMol-v2. DFT relaxed the lowest one or few of each, and its own lowest is given. A lower form may exist."}, "known_errors": ["This sort of step hasn't been checked against measurements on surfaces.", "A search with twice the effort and another seed led DFT to a form of one of the changed surfaces over 0.1 eV lower in 11 of 46 repeated cases (by up to 1.33 eV). Those repeats were made without any deeper search. On halides, slabs with 1.5 to 2.1 times the atoms changed 12 cases' energies by 0.076 eV on average (2.1% of their mean size), and by at most 0.22. VASP, on the same structures and where it found the same total moments, changed 26 cases' energies by 0.035 eV on average (1.3% of their mean size), and by at most 0.18. A finer k-mesh changed 24 cases' energies by 0.007 eV on average (0.2% of their mean size), and by at most 0.08.", "With two or more ligands on the atom, one search alone can miss a far lower form. ", "Molecules and crystals passed our check of the changes between like cases, against measured or tabulated enthalpies, which include the vibrations that these energies lack. r²SCAN+rVV10's mean errors, with their shares of the enthalpies' mean size, were 0.17 eV (5%) for 19 sublimations of halides, 0.10 eV (9%) for 13 gaseous dimers and adducts, 0.31 eV (33%) for 9 gas reactions that each exchange two to four F for Cl (half of it from InF₃ alone) and 0.33 eV (35%) for 4 reactions that form gaseous acetylacetonates. In the first two groups its values mostly lie above the enthalpies. On r²SCAN+rVV10's structures the four shares were 4, 8, 50 and 52% in HSE06-D3(BJ); 11, 10, 39 and 46% in rev-vdW-DF2; 43, 42, 41 and 53% in RPBE; 4, 5, 35 and 24% in ωB97M-V.", "Energies are electronic ones, extrapolated to no smearing, with no zero-point, thermal or entropy terms and no spin–orbit coupling. They hold for this slab and coverage, and the slab's size wasn't varied for this case.", "These are differences between minima. No barrier was calculated, nor any decomposition of the ligands, and each gas is the one written molecule, though some would condense or form larger ones."], "doubts": ["Some of these results are doubtful; see the notes after them."], "values": [{"quantity": "energy to take up the last ligand", "definition": "[the surface with 1 CH₃CN on its Hf atom] + CH₃CN → [the surface with 2 CH₃CN on its Hf atom]", "eV": {"r²SCAN+rVV10": -1.15, "HSE06-D3(BJ)": -1.0, "rev-vdW-DF2": -0.89, "RPBE": 0.06, "ωB97M-V": -1.18}, "agreement": "The 4 methods with dispersion agree on the sign, and span 0.29 eV, or 25% of r²SCAN+rVV10's value. RPBE, without dispersion, has the opposite sign to r²SCAN+rVV10."}, {"quantity": "energy for the atom to leave with its ligands", "definition": "[the surface with 2 CH₃CN on its Hf atom] → [the surface without its Hf atom and 4 F] + HfF₄(CH₃CN)₂", "eV": {"r²SCAN+rVV10": 4.32, "HSE06-D3(BJ)": 3.99, "rev-vdW-DF2": 3.32, "ωB97M-V": 4.45}}, {"quantity": "energy for the atom to leave as its plain halide", "definition": "[the starting surface] → [the surface without its Hf atom and 4 F] + HfF₄", "eV": {"r²SCAN+rVV10": 2.78, "HSE06-D3(BJ)": 2.59, "rev-vdW-DF2": 2.19, "RPBE": 1.03, "ωB97M-V": 2.87}, "agreement": "The 4 methods with dispersion agree on the sign, and span 0.68 eV, or 24% of r²SCAN+rVV10's value. RPBE, without dispersion, has the same sign as r²SCAN+rVV10."}, {"quantity": "energy of the whole removal from this site", "definition": "[the starting surface] + 2 CH₃CN → [the surface without its Hf atom and 4 F] + HfF₄(CH₃CN)₂", "eV": {"r²SCAN+rVV10": 1.38, "HSE06-D3(BJ)": 1.33, "rev-vdW-DF2": 1.01, "RPBE": 0.35, "ωB97M-V": 1.51}, "agreement": "The 4 methods with dispersion agree on the sign, and span 0.50 eV, or 36% of r²SCAN+rVV10's value. RPBE, without dispersion, has the same sign as r²SCAN+rVV10."}], "notes": ["With 1 CH₃CN, 1 of the surface's own O has changed site. That state's energy includes this, on which the methods can differ much.", "With 2 CH₃CN, 1 of the surface's own O has changed site. That state's energy includes this, on which the methods can differ much.", "With 2 CH₃CN, the Hf atom has moved 6.3 Å from its place in the rebuilt surface."], "states": {"about": "All of these are r²SCAN+rVV10's, unless a key names another method. An atom's number is its place in the cell, and a bonded neighbour is any atom within about 1.3 times the sum of the covalent radii. A slab's gap and edges are those of the whole thin slab at its k-points, surface states and underside included, so they aren't the material's own. Where a molecule has no bound empty level, its LUMO is a state of its box. The dipole is the whole cell's, and is positive where its positive end is on top. Numbers differ from state to state. Positions are those of the reacting atom, its ligands and their bonded neighbours, or of the atoms around a vacancy, with the vacuum along +z.", "each": [{"state": "the starting surface", "formula": "Hf₃₆O₄₈F₄₈", "other_starts_relaxed_by_dft_lie_higher_by_eV": [0.22, 0.35, 0.62, 0.67, 0.68, 0.76, 0.77, 0.9, 1.19], "bonded_neighbours_Å": {"Hf112": "F127 1.88, F131 1.89, F95 1.89, F125 2.19, F130 2.20, F128 2.22"}, "bonds_that_tie_it_to_the_surface_Å": {"Hf112": [2.19, 2.2, 2.22]}, "bader_charges_e": {"Hf112": 2.85}, "gap_eV": {"r²SCAN+rVV10": 5.09, "HSE06-D3(BJ)": 6.27}, "band_edges_from_the_vacuum_eV": {"r²SCAN+rVV10": {"highest_filled": -9.91, "lowest_empty": -4.83}, "HSE06-D3(BJ)": {"highest_filled": -10.78, "lowest_empty": -4.51}}, "dipole_e_Å": -0.24, "positions_Å": "F95 0.26 -3.77 18.75; Hf112 -0.50 -2.18 18.07; F125 -1.22 -0.74 16.59; F127 -1.98 -1.86 19.19; F128 0.85 -2.43 16.33; F130 -1.84 -3.41 16.84; F131 0.70 -0.86 18.68"}, {"state": "the surface with 1 CH₃CN on its Hf atom", "formula": "Hf₃₆C₂H₃NO₄₈F₄₈", "other_starts_relaxed_by_dft_lie_higher_by_eV": [0.64, 0.65, 0.89, 1.02, 1.12, 1.89, 1.89, 1.97, 1.97], "bonded_neighbours_Å": {"Hf112": "F131 1.88, F95 1.88, F130 2.05, F128 2.13, F125 2.13, N133 2.22"}, "bonds_that_tie_it_to_the_surface_Å": {"Hf112": [2.05, 2.13, 2.13]}, "ligands'_bonds_to_metal_atoms_Å": ["CH₃CN: N133–Hf112 2.22"], "rise_from_its_starting_place_Å": -0.1, "bader_charges_e": {"Hf112": 2.87, "N133": -1.46, "sum over the ligands": 0.13}, "gap_eV": {"r²SCAN+rVV10": 5.08, "HSE06-D3(BJ)": 6.27}, "dipole_e_Å": 0.83}, {"state": "the surface with 2 CH₃CN on its Hf atom", "formula": "Hf₃₆C₄H₆N₂O₄₈F₄₈", "other_starts_relaxed_by_dft_lie_higher_by_eV": [0.17, 0.17, 0.22, 0.83, 1.92, 1.92, 2.14, 2.17], "bonded_neighbours_Å": {"Hf112": "F100 1.88, F132 2.06, F124 2.09, F127 2.10, F122 2.12, N133 2.29, N139 2.29"}, "bonds_that_tie_it_to_the_surface_Å": {"Hf112": [2.06, 2.09, 2.1, 2.12]}, "ligands'_bonds_to_metal_atoms_Å": ["CH₃CN: N133–Hf112 2.29", "CH₃CN: N139–Hf112 2.29"], "rise_from_its_starting_place_Å": -0.54, "bader_charges_e": {"Hf112": 2.87, "N133": -1.41, "N139": -1.41, "sum over the ligands": 0.21}, "gap_eV": {"r²SCAN+rVV10": 5.1, "HSE06-D3(BJ)": 6.29}, "band_edges_from_the_vacuum_eV": {"r²SCAN+rVV10": {"highest_filled": -7.81, "lowest_empty": -2.71}, "HSE06-D3(BJ)": {"highest_filled": -8.67, "lowest_empty": -2.38}}, "dipole_e_Å": 1.26, "positions_Å": "F100 -6.06 2.31 19.21; Hf112 -5.52 1.66 17.53; F122 -4.36 2.96 16.33; F124 -6.81 3.07 16.69; F127 -4.29 0.60 16.19; F132 -7.10 0.45 16.98; N133 -5.19 -0.37 18.52; C134 -5.05 -1.51 18.58; C135 -4.89 -2.93 18.63; H136 -3.91 -3.20 18.22; H137 -5.66 -3.40 18.01; H138 -4.98 -3.28 19.66; N139 -3.42 1.81 18.45; C140 -2.28 1.80 18.52; C141 -0.85 1.80 18.59; H142 -0.52 2.30 19.51; H143 -0.49 0.77 18.57; H144 -0.43 2.32 17.72"}, {"state": "CH₃CN", "formula": "C₂H₃N", "bader_charges_e": {"N1": -1.26}}, {"state": "the surface without its Hf atom and 4 F", "formula": "Hf₃₅O₄₈F₄₄", "other_starts_relaxed_by_dft_lie_higher_by_eV": [0.29, 0.32, 0.35, 0.35, 0.69, 0.93, 1.0, 1.0, 1.02, 1.18], "bonded_neighbours_Å": {"F124": "Hf105 1.89", "F126": "Hf111 1.89", "F121": "Hf103 1.89", "Hf105": "F124 1.89, F100 2.22, O93 2.11, O110 2.14, O88 2.18, O86 2.21, O80 2.23", "F123": "Hf106 1.90", "Hf112": "F127 1.87, F116 2.10, F99 2.22, F113 2.43, O85 2.05, O110 2.12, O88 2.14", "Hf106": "F123 1.90, F119 2.18, O89 2.10, O108 2.12, O85 2.14, O91 2.23, O79 2.27"}, "gap_eV": {"r²SCAN+rVV10": 5.04, "HSE06-D3(BJ)": 6.23}, "dipole_e_Å": -0.01, "positions_Å": "Hf105 -3.50 9.35 14.50; Hf106 2.61 13.06 14.53; Hf112 -0.61 10.79 15.18; F121 -6.46 10.78 16.63; F123 2.82 12.85 16.41; F124 -3.72 9.42 16.38; F126 -7.11 7.24 16.94"}, {"state": "HfF₄(CH₃CN)₂", "formula": "HfC₄H₆N₂F₄", "bonded_neighbours_Å": {"Hf1": "F2 1.91, F4 1.91, F3 1.94, F5 1.94, N12 2.41, N6 2.41"}, "bader_charges_e": {"Hf1": 2.82, "F2": -0.72, "F3": -0.74, "F4": -0.72, "F5": -0.74, "N6": -1.34, "N12": -1.34}, "homo_lumo_gap_eV": {"r²SCAN+rVV10": 6.64, "HSE06-D3(BJ)": 8.15}, "positions_Å": "Hf1 10.09 11.19 10.12; F2 11.35 11.96 11.32; F3 8.50 11.14 11.23; F4 9.72 12.70 9.01; F5 11.26 10.16 8.96; N6 10.42 9.17 11.39; C7 10.68 8.29 12.09; C8 11.01 7.20 12.97; H9 11.06 6.27 12.41; H10 11.97 7.39 13.44; H11 10.25 7.11 13.75; N12 8.51 10.03 8.70; C13 7.75 9.63 7.95; C14 6.79 9.13 6.99; H15 7.29 8.50 6.26; H16 6.03 8.54 7.51; H17 6.31 9.96 6.49"}, {"state": "HfF₄", "formula": "HfF₄", "bonded_neighbours_Å": {"Hf1": "F5 1.89, F2 1.89, F4 1.89, F3 1.89"}, "bader_charges_e": {"Hf1": 2.78, "F5": -0.69}}]}, "notes_on_the_results": {"doubts": ["In the surface with 2 CH₃CN on its Hf atom, 4 atoms that lay over 6 Å from the site have moved by over 0.9 Å, so its energy includes a wider rearrangement, and may depend on the cell."]}, "run_times": ["r²SCAN+rVV10 relaxation in our DFT code, with the learned potential PET-MAD choosing the steps, 45 runs (127 to 144 atoms): 49 to 365 s each on 16 vCPUs (AMD EPYC, AMD EPYC 9755, Intel Xeon).", "r²SCAN+rVV10 single point in our DFT code, with a search for lower electronic states, 45 runs (127 to 144 atoms): 107 to 1,294 s each on 16 vCPUs (AMD EPYC, AMD EPYC 9755, Intel Xeon, Intel Xeon 6975P-C).", "search for low forms with the learned potential PET-MAD and D3(BJ), 12 runs (127 to 144 atoms): 1,210 to 7,821 s each on 16 vCPUs (AMD EPYC, Intel Xeon).", "search for low forms with the learned potential PET-MAD and D3(BJ), 2 runs (132 atoms): 2,645 to 3,143 s each on 32 vCPUs (AMD EPYC).", "rev-vdW-DF2 single point in our DFT code, with a search for lower electronic states, 5 runs (127 to 144 atoms): 71 to 215 s each on 16 vCPUs (AMD EPYC, AMD EPYC 9755).", "RPBE single point in our DFT code, with a search for lower electronic states, 5 runs (127 to 144 atoms): 51 to 176 s each on 16 vCPUs (AMD EPYC, AMD EPYC 9755).", "HSE06-D3(BJ) single point in our DFT code, with a search for lower electronic states, 5 runs (127 to 144 atoms): 23 to 38 s each on one H100.", "ωB97M-V single point in our DFT code, with a search for lower electronic states, 5 runs (127 to 144 atoms): 56 to 71 s each on one H100.", "search for a molecule's low forms with the learned potential OrbMol-v2, 3 runs (5 to 17 atoms): 13 to 31 s each on 8 vCPUs (AMD EPYC, Intel Xeon).", "r²SCAN+rVV10 relaxation of a molecule in our DFT code, with the learned potential OrbMol-v2 choosing the steps, 3 runs (5 to 17 atoms): 18 to 148 s each on 16 vCPUs (AMD EPYC, Intel Xeon).", "r²SCAN+rVV10 single point of a molecule in our DFT code, with a search for lower electronic states, 2 runs (5 to 6 atoms): 57 to 62 s each on 8 vCPUs (AMD EPYC, Intel Xeon).", "rev-vdW-DF2 single point of a molecule in our DFT code, with a search for lower electronic states, 2 runs (5 to 6 atoms): 22 to 24 s each on 8 vCPUs (AMD EPYC).", "RPBE single point of a molecule in our DFT code, with a search for lower electronic states, 2 runs (5 to 6 atoms): 11 to 12 s each on 8 vCPUs (AMD EPYC).", "HSE06-D3(BJ) single point of a molecule in our DFT code, with a search for lower electronic states (6 atoms): 26 s on 8 vCPUs (AMD EPYC).", "a run of our DFT code that needed more memory (6 atoms): 226 s on 8 vCPUs (Intel Xeon).", "ωB97M-V single point of a molecule in our DFT code, with a search for lower electronic states, 2 runs (6 to 17 atoms): 77 to 385 s each on 16 vCPUs (AMD EPYC, Intel Xeon).", "r²SCAN+rVV10 single point of a molecule in our DFT code, with a search for lower electronic states (17 atoms): 100 s on 16 vCPUs (AMD EPYC).", "rev-vdW-DF2 single point of a molecule in our DFT code, with a search for lower electronic states (17 atoms): 57 s on 16 vCPUs (Intel Xeon).", "RPBE single point of a molecule in our DFT code, with a search for lower electronic states (17 atoms): 22 s on 16 vCPUs (AMD EPYC).", "HSE06-D3(BJ) single point of a molecule in our DFT code, with a search for lower electronic states (17 atoms): 122 s on 16 vCPUs (AMD EPYC 9755).", "HSE06-D3(BJ) single point of a molecule in our DFT code, with a search for lower electronic states (5 atoms): 11 s on one H200.", "ωB97M-V single point of a molecule in our DFT code, with a search for lower electronic states (5 atoms): 17 s on one H100."]}